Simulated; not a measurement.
{"formula": "Fe9Ir3B4", "space_group": "Pm", "property": "electric field gradients and quadrupole couplings", "method": {"name": "r²SCAN", "program": "dft", "known_error": "These runs use the DFT code's usual PAW data, as the ground state did."}, "notes": ["The gradients are for atoms at rest. Vzz is the tensor's principal value of largest size. A coupling is the size of eQVzz/h, for the isotope's tabulated quadrupole moment Q (Stone, IAEA, INDC(NDS)-0833, 2021). A site's number counts its element's sites in the structure's order.", "Spin–orbit coupling is left out, which can move the gradients at and beside Ir. In our tests it moved some heavy elements' by next to nothing, and Bi's in Bi₂Se₃ by over half.", "The gradients are those of the magnetic state, whose order, uneven filling of the orbitals or slight distortion can give a site a gradient or an asymmetry that the structure's symmetry forbids. Where it makes a site's atoms differ, the largest is given. An NQR line leaves out the hyperfine field of that order, which would split it.", "The remaining notes are on the crystal's structure and ground state.", "r²SCAN puts the magnetic metals Cr, Fe and Co too low in energy beside many of their compounds, so one that has been made can seem unstable, most of all where that element is among its competing phases.", "r²SCAN can give a metal moments that are too large, or that the real one lacks, and can choose the wrong order."], "caution": "Some of these results are doubtful; see the notes after them.", "structure": {"cell": {"a": 4.39, "b": 7.063, "c": 5.462, "beta": 90.26}, "sites": [["Fe", "1a", 0, 0, 0], ["Fe", "2c", 0.0279, 0.3001, 0.2977], ["Fe", "2c", 0.244, 0.3025, 0.8008], ["Fe", "2c", 0.5336, 0.1861, 0.1462], ["Fe", "2c", 0.7461, 0.1923, 0.658], ["Ir", "1a", 0.2583, 0, 0.5023], ["Ir", "1b", 0.5035, 0.5, 0.449], ["Ir", "1b", 0.7646, 0.5, 0.9502], ["B", "1a", 0.4616, 0, 0.8545], ["B", "1a", 0.7946, 0, 0.3627], ["B", "1b", 0.302, 0.5, 0.0933], ["B", "1b", 0.9684, 0.5, 0.592]], "relaxed_in": "r²SCAN", "starting_structure": "a calculated one from the Materials Project"}, "values": {"sites": {"Fe1": {"Vzz_1e21_V_per_m2": 2.81, "asymmetry": 0.78}, "Fe2": {"Vzz_1e21_V_per_m2": -1.91, "asymmetry": 0.86}, "Fe3": {"Vzz_1e21_V_per_m2": -2.72, "asymmetry": 0.31}, "Fe4": {"Vzz_1e21_V_per_m2": -2.82, "asymmetry": 0.31}, "Fe5": {"Vzz_1e21_V_per_m2": -2.85, "asymmetry": 0.12}, "Ir1": {"Vzz_1e21_V_per_m2": 8.43, "asymmetry": 0.1, "Vzz_axis": "at 72° to its shortest bond (to B)", "isotope": "191Ir", "quadrupole_coupling_size_MHz": 166, "highest_NQR_line_MHz": 83.3}, "Ir2": {"Vzz_1e21_V_per_m2": 8.94, "asymmetry": 0.29, "Vzz_axis": "at 56° to its shortest bond (to B)", "isotope": "191Ir", "quadrupole_coupling_size_MHz": 176, "highest_NQR_line_MHz": 89.4}, "Ir3": {"Vzz_1e21_V_per_m2": 9.46, "asymmetry": 0.59, "Vzz_axis": "at 52° to its shortest bond (to B)", "isotope": "191Ir", "quadrupole_coupling_size_MHz": 187, "highest_NQR_line_MHz": 98.7}, "B1": {"Vzz_1e21_V_per_m2": -0.59, "asymmetry": 0.36, "isotope": "11B", "quadrupole_coupling_size_MHz": 0.582, "highest_NQR_line_MHz": 0.297}, "B2": {"Vzz_1e21_V_per_m2": -0.42, "asymmetry": 0.45, "isotope": "11B", "quadrupole_coupling_size_MHz": 0.409, "highest_NQR_line_MHz": 0.211}, "B3": {"Vzz_1e21_V_per_m2": -0.51, "asymmetry": 0.47, "isotope": "11B", "quadrupole_coupling_size_MHz": 0.5, "highest_NQR_line_MHz": 0.259}, "B4": {"Vzz_1e21_V_per_m2": -0.41, "asymmetry": 0.7, "isotope": "11B", "quadrupole_coupling_size_MHz": 0.399, "highest_NQR_line_MHz": 0.215}}}, "ground_state": {"method": "r²SCAN", "program": "dft", "energy_above_hull_meV_per_atom": 42, "magnetic_order": "ferromagnetic"}, "notes_on_the_results": {"notes": ["By Löwdin's projections in the DFT code, Ir1's d orbitals hold 7.95 electrons, and dxy + dx²−y² − (dxz + dyz)/2 − dz² is +0.01, with z along the axis of Vzz; Ir2's d orbitals hold 7.96 electrons, and dxy + dx²−y² − (dxz + dyz)/2 − dz² is +0.03, with z along the axis of Vzz; Ir3's d orbitals hold 7.95 electrons, and dxy + dx²−y² − (dxz + dyz)/2 − dz² is +0.02, with z along the axis of Vzz. These counts move charge from anions to cations, so they compare only between sites with like neighbours, and to about 0.03 electron. A positive imbalance makes Vzz more positive, but uneven p orbitals, which aren't counted, often outweigh it.", "The gradient at Ir1, Ir2 and Ir3 is less sure than the known error says.", "At Fe1, Fe2, Fe3, Fe4, Fe5, B1, B2, B3 and B4, a coarser mesh of k-points may change the gradient by up to a quarter, or by 0.04 × 10²¹ V/m² where it is small.", "Where the asymmetry is near 1, Vzz's sign and axis say little."]}, "run_times": {"this_property": ["r²SCAN single point with electric field gradients (16 atoms, 1,134 k-points, spin-polarised): 5.2 min on 16 vCPUs (Intel Xeon).", "r²SCAN single point with electric field gradients on a coarser k-mesh as a check (16 atoms, 504 k-points, spin-polarised): 3.1 min on 16 vCPUs (Intel Xeon).", "r²SCAN single point (16 atoms, 504 k-points, spin-polarised): 2.6 min on 16 vCPUs (AMD EPYC).", "Together these used 2.9 vCPU-hours."]}}